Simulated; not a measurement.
{"formula": "C19H14NOPS", "space_group": "P-1", "property": "effective masses", "method": {"name": "r²SCAN+rVV10 without spin–orbit coupling or phonons, as the bare bands' conductivity masses, averaged over each edge's carriers at 300 K", "program": "The DFT code and BoltzTraP2 26.3.1"}, "notes": ["A carrier's mass is the harmonic mean over directions.", "The distance to the next band is the least at one k-point, among the states within 0.1 eV of the edge.", "A density-of-states mass gives the effective density of states at 300 K, and can lie under the conductivity mass where a band isn't parabolic.", "Values are capped at 50 mₑ. A heavier mass is only rough, and the interpolation's noise can make it far too light.", "Coordinates of k are in the reciprocal axes of the conventional cell.", "The remaining notes are on the crystal's structure and ground state.", "In a crystal of molecules, the gap in r²SCAN+rVV10 was typically 35 to 45% narrower than by G₀W₀ in our tests."], "structure": {"cell": {"a": 8.192, "b": 10.285, "c": 10.414, "alpha": 110.66, "beta": 89.01, "gamma": 105.67}, "sites": [["C", "2i", 0.0406, 0.0657, 0.2577], ["C", "2i", 0.1255, 0.6774, 0.3045], ["C", "2i", 0.1255, 0.565, 0.3493], ["C", "2i", 0.1248, -0.0072, 0.151], ["C", "2i", 0.1333, 0.1815, 0.3715], ["C", "2i", 0.2076, 0.8203, 0.3871], ["C", "2i", 0.2061, 0.5945, 0.477], ["C", "2i", 0.2515, 0.388, 0.9909], ["C", "2i", 0.302, 0.2625, 0.9532], ["C", "2i", 0.2873, 0.4698, 0.9066], ["C", "2i", 0.2877, 0.8501, 0.5146], ["C", "2i", 0.2862, 0.7372, 0.5607], ["C", "2i", 0.3015, 0.0351, 0.1576], ["C", "2i", 0.3098, 0.2253, 0.3787], ["C", "2i", 0.3445, 0.6288, 0.7752], ["C", "2i", 0.3877, 0.2191, 0.8345], ["C", "2i", 0.3719, 0.4257, 0.7857], ["C", "2i", 0.3937, 0.1515, 0.2714], ["C", "2i", 0.4227, 0.299, 0.7501], ["H", "2i", 0.0971, 0.9659, 0.7493], ["H", "2i", 0.0609, 0.6549, 0.2057], ["H", "2i", 0.0534, 0.9038, 0.0616], ["H", "2i", 0.0614, 0.4537, 0.2859], ["H", "2i", 0.0672, 0.2374, 0.4548], ["H", "2i", 0.1885, 0.4224, 0.0841], ["H", "2i", 0.2074, 0.9079, 0.3524], ["H", "2i", 0.2058, 0.5066, 0.5114], ["H", "2i", 0.2764, 0.1966, 0.0167], ["H", "2i", 0.3491, 0.9616, 0.5797], ["H", "2i", 0.3668, 0.9803, 0.0731], ["H", "2i", 0.3814, 0.3174, 0.4661], ["H", "2i", 0.4265, 0.1211, 0.8114], ["H", "2i", 0.4903, 0.2675, 0.659], ["P", "2i", 0.3802, 0.7897, 0.7328], ["O", "2i", 0.3111, 0.8972, 0.8387], ["N", "2i", 0.4022, 0.5184, 0.7144], ["S", "2i", 0.247, 0.6319, 0.9269]], "relaxed_in": "r²SCAN+rVV10", "starting_structure": "a measured one from the Crystallography Open Database"}, "values": {"electron_mass_mₑ": 21, "electron_masses_by_direction_mₑ": {"at 13° from b": 16, "at 9° from the normal to the ab plane": 20, "at 9° from a": 33}, "electron_density_of_states_mass_mₑ": 13, "effective_density_of_conduction_states_at_300_K_per_cm3": 1.1e+21, "conduction_bottom_at": "zone-boundary point k = (0.5, 0, −0.5)", "distance_to_the_next_conduction_band_eV": 0.0, "hole_mass_mₑ": 18, "hole_masses_by_direction_mₑ": {"along a": 9.4, "at 14° from b": 21, "normal to the ab plane": "over 50"}, "hole_density_of_states_mass_mₑ": 8.2, "effective_density_of_valence_states_at_300_K_per_cm3": 5.9e+20, "valence_top_at": "zone-boundary point k = (0.5, 0, 0)", "distance_to_the_next_valence_band_eV": 0.0}, "ground_state": {"method": "r²SCAN+rVV10", "program": "dft", "energy_above_hull_meV_per_atom": 207, "magnetic_order": "none"}, "notes_on_the_results": {"notes": ["Holes, whose edge lies at the zone-boundary point k = (0.5, 0, 0): 9.41 mₑ along a, 20.8 at 14° from b and 110 normal to the ab plane, with a harmonic mean of 18.4. Their density-of-states mass, with all bands and valleys, is 8.22 mₑ. At the edge's own wavevector, the next band lies 0.14 eV lower. Among the states within 0.1 eV of the edge, that vertical distance falls to zero.", "The remaining notes are on the crystal's structure and ground state.", "Its volume ends 6% smaller than in the measured structure from which it began. The calculation leaves out thermal and zero-point expansion."], "on_the_method": {"known_error": "We have no test on crystals of molecules or on bands as narrow as its electrons' and holes', whose masses depend strongly on the functional, and whose real carriers often hop as small polarons."}}, "run_times": {"this_property": ["r²SCAN+rVV10 single point with band energies, 6 runs (74 atoms, 12 k-points): from 14 s (bands at 1 k-point) to 3.4 min (bands at 320 k-points) on 16 vCPUs, summing to 6.5 min.", "BoltzTraP2, band interpolation and Boltzmann transport (74 atoms, 6 bands, 219 irreducible k-points): 5 s on 4 vCPUs (AMD EPYC).", "Together these used 1.8 vCPU-hours."]}}